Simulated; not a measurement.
{"formula": "LiTh2(PO4)3", "space_group": "Cc", "property": "relaxed structure and formation energy", "method": {"name": "r²SCAN", "program": "our DFT code", "known_error": "On oxides and halides in our tests, it missed measured formation enthalpies by 0.07 eV per atom and volumes by 1% on average. Its competing phases and elements may have used any of our builds. Put on one zero, their energies agreed within 0.13 meV per atom in nine of ten, but about one magnetic run in fifty ended in another state."}, "notes": ["A learned potential took the relaxation's first steps, and DFT finished it. No distortion of lower symmetry was looked for, except any that an order of spins or orbitals brings, so the crystal may be unstable against one.", "The values with spin–orbit coupling rest on a further run, with no atom moved. All the others leave it out. In our tests on ThN and ThTe, the coupling raised the formation energy by 0.01 eV per atom in our DFT code, but by 0.06 and 0.03 in VASP.", "The hull is built from a list of measured and predicted phases of these elements, in the same method. Most of those were relaxed by a learned potential and then loosely by DFT, which in a few left the potential's cell as it was.", "In our tests the cohesive energies of Th to Cm missed by up to 1 eV per atom.", "A label such as Th1 counts that element's sites, in the structure's order.", "The formation energy is relative to bcc Li, fcc Th, black P (measured enthalpies usually start from red P or else from white P, which lies higher) and O₂ molecules.", "Our list of phases has no other structure of this formula, so none was compared.", "Thorium has no stable isotope, so this crystal is radioactive.", "The gap in r²SCAN is typically 20 to 30% too narrow, by our tests."], "values": {"formation_energy_eV_per_atom": -3.108, "energy_above_hull_meV_per_atom": 0, "cohesive_energy_eV_per_atom": 6.31, "band_gap_eV": 5.35, "gap_is_direct": true, "least_direct_gap_eV": 5.35, "density_g_per_cm3": 5.29, "volume_Å3_per_atom": 13.19, "magnetic_order": "none", "formation_energy_with_spin_orbit_eV_per_atom": -3.108, "band_gap_with_spin_orbit_eV": 5.33, "least_direct_gap_with_spin_orbit_eV": 5.33, "dimensions_of_bonding": 3, "is_polar": true, "nearest_neighbours_Å": {"P–O": 1.52, "Li–O": 1.98, "Th–O": 2.31}, "neighbours": {"Li": "3 O (1 at 1.98, 1 at 2.01 and 1 at 2.09 Å) [LiO₃, flat, with angles of 84, 118 and 157°]", "Th1 and Th2": "9 O at 2.31 to 2.58 Å", "P1, P2 and P3": "4 O at 1.52 to 1.56 Å", "O1, O3 and O12": "1 P at 1.53 to 1.54 Å, 1 Li at 1.98 to 2.09 Å and 1 Th at 2.43 to 2.55 Å", "O2, O5, O6, O7, O8 and O11": "1 P at 1.54 to 1.56 Å and 2 Th at 2.45 to 2.58 Å", "O4, O9 and O10": "1 P at 1.52 Å and 1 Th at 2.31 to 2.34 Å"}, "shortest_distances_of_other_pairs_Å": {"Li–Th": 3.57}, "lowest_mixture_of_other_formulas": [{"formula": "Th4(PO4)4(P2O7)", "space_group": "Pmc2_1", "share_of_atoms": 0.815, "formation_energy_eV_per_atom": -3.131, "structure_is_from": "the Materials Project"}, {"formula": "Li3PO4", "space_group": "Pmn2_1", "share_of_atoms": 0.148, "formation_energy_eV_per_atom": -2.588, "structure_is_from": "the Materials Project"}, {"formula": "ThO2", "space_group": "Fm-3m", "share_of_atoms": 0.037, "formation_energy_eV_per_atom": -4.194, "structure_is_from": "the Materials Project"}], "energy_above_that_mixture_meV_per_atom": -19}, "measured": ["Measured: density 5.294 g/cm³ (monoclinic, X-ray diffraction)."], "structure": {"cell": {"a": 17.458, "b": 6.797, "c": 8.158, "beta": 101.11}, "sites": [["Li", "4a", 0.0009, 0.0002, 0.0025], ["Th", "4a", 0.1304, 0.4075, 0.5149], ["Th", "4a", 0.3253, 0.0943, 0.4406], ["P", "4a", 0.166, 0.0882, 0.1648], ["P", "4a", 0.2874, 0.4128, 0.7913], ["P", "4a", 0.478, 0.122, 0.7281], ["O", "4a", 0.0013, 0.2565, 0.3889], ["O", "4a", 0.0499, 0.4883, 0.7296], ["O", "4a", 0.1103, 0.0874, 0.6328], ["O", "4a", 0.1323, 0.2552, 0.0494], ["O", "4a", 0.1789, 0.1501, 0.3517], ["O", "4a", 0.2013, 0.4534, 0.8064], ["O", "4a", 0.2505, 0.0378, 0.1486], ["O", "4a", 0.2748, 0.3509, 0.6038], ["O", "4a", 0.322, 0.2465, 0.9059], ["O", "4a", 0.3366, 0.4014, 0.3184], ["O", "4a", 0.4046, 0.0059, 0.2265], ["O", "4a", 0.457, 0.2452, 0.568]], "relaxed_in": "r²SCAN", "before_relaxation": {"source": "a guess, made by putting other elements into another crystal's structure, and relaxing or resizing it with learned potentials", "space_group": "Cc", "cell": {"a": 17.455, "b": 6.757, "c": 8.126, "beta": 101.14}, "sites": [["Li", "4a", 0, 0.0021, 0], ["Th", "4a", 0.1305, 0.4074, 0.5158], ["Th", "4a", 0.3253, 0.094, 0.4407], ["P", "4a", 0.1651, 0.088, 0.1648], ["P", "4a", 0.2882, 0.4128, 0.7916], ["P", "4a", 0.478, 0.1219, 0.7274], ["O", "4a", 0.0006, 0.2556, 0.3887], ["O", "4a", 0.0501, 0.4881, 0.7307], ["O", "4a", 0.1092, 0.0881, 0.6332], ["O", "4a", 0.1314, 0.255, 0.0477], ["O", "4a", 0.178, 0.1505, 0.3522], ["O", "4a", 0.2023, 0.4531, 0.807], ["O", "4a", 0.2496, 0.038, 0.1483], ["O", "4a", 0.2759, 0.3505, 0.6038], ["O", "4a", 0.3226, 0.2465, 0.908], ["O", "4a", 0.3381, 0.4016, 0.3182], ["O", "4a", 0.4041, 0.0051, 0.2251], ["O", "4a", 0.4576, 0.244, 0.5657]]}}, "notes_on_the_results": {"notes": ["Through its 3 O, Li shares an edge with 1 Th, and corners with 1 Th and 3 P. Through its 9 O, Th1 shares edges with 1 Li, 3 Th and 2 P, and corners with 5 P. Through its 9 O, Th2 shares edges with 3 Th and 2 P, and corners with 1 Li and 5 P. Through its 4 O, P1 shares an edge with 1 Th, and corners with 1 Li and 4 Th. Through its 4 O, P2 shares an edge with 1 Th, and corners with 4 Th. Through its 4 O, P3 shares edges with 2 Th, and corners with 2 Li and 2 Th.", "The relaxed crystal is itself among the listed phases, one built by analogy with a form of NaTh₂P₃O₁₂.", "No moments survive from a start with parallel spins.", "The band gap is direct, at Γ. The conduction bands are as low at a point near k = (0.48, 0, −0.15), to within 0.01 eV. Here k is in the reciprocal axes of the conventional cell."]}, "run_times": {"relaxation_and_ground_state": ["The learned potential PET-MAD, first guess at the structure, which DFT may not use (36 atoms): 17 s on 4 vCPUs (Intel Xeon).", "Our DFT code, r²SCAN single point, 2 runs (36 atoms): 23 s (30 k-points, spin-polarised) and 43 s (100 k-points) on 16 vCPUs (Intel Xeon).", "Our DFT code, r²SCAN single point (36 atoms, 15 k-points): 26 s on 4 vCPUs (Intel Xeon).", "Our DFT code, r²SCAN relaxation (36 atoms, 30 k-points, 7 steps): 32 s on 16 vCPUs (Intel Xeon).", "Our DFT code, r²SCAN single point with band energies, 2 runs (36 atoms, 30 k-points): 42 s (bands at 65 k-points) and 44 s (bands at 31 k-points) on 16 vCPUs (Intel Xeon).", "Our DFT code, r²SCAN+SOC single point with band energies (36 atoms, 15 k-points, bands at 13 k-points): 39 s on 16 vCPUs (Intel Xeon).", "Together these used 62 vCPU-minutes."]}}